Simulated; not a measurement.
{"formula": "Ti2NbZn3", "space_group": "P4/mmm", "property": "relaxed structure and formation energy", "method": {"name": "r²SCAN", "program": "dft", "known_error": "On alloys and other crystals with few anions or none in our tests, it missed measured formation enthalpies by 0.05 eV per atom and volumes by 1.5% on average. Its competing phases and elements may have used any of our builds. Put on one zero, their energies agreed within 0.13 meV per atom in nine of ten, but about one magnetic run in fifty ended in another state."}, "notes": ["A learned potential took the relaxation's first steps, and DFT finished it. No distortion of lower symmetry was looked for, except any that an order of spins or orbitals brings, so the crystal may be unstable against one.", "The hull is built from a list of measured and predicted phases of these elements, in the same method. Most of those were relaxed by a learned potential and then loosely by DFT, which in a few left the potential's cell as it was.", "In our tests the cohesive energies of 22 transition metals missed by 0.4 eV per atom on average, and a compound carries its elements' errors in proportion.", "The states at the Fermi level are averaged over about 0.1 eV.", "A label such as Zn1 counts that element's sites, in the structure's order.", "The formation energy is relative to ω-Ti (lower in r²SCAN than its usual form), bcc Nb and hcp Zn.", "Our list of phases has no other structure of this formula, so none was compared.", "r²SCAN can give a metal moments that are too large, or that the real one lacks, and can choose the wrong order."], "caution": "Some of these results are doubtful; see the notes after them.", "structure": {"cell": {"a": 2.827, "c": 11.658}, "sites": [["Ti", "2g", 0, 0, 0.3344], ["Nb", "1a", 0, 0, 0], ["Zn", "1d", 0.5, 0.5, 0.5], ["Zn", "2h", 0.5, 0.5, 0.1701]], "relaxed_in": "r²SCAN", "before_relaxation": {"source": "a calculated one from the Alexandria database", "space_group": "P4/mmm", "cell": {"a": 2.839, "c": 11.749}, "sites": [["Ti", "2g", 0, 0, 0.3359], ["Nb", "1a", 0, 0, 0], ["Zn", "1d", 0.5, 0.5, 0.5], ["Zn", "2h", 0.5, 0.5, 0.1715]]}}, "values": {"formation_energy_eV_per_atom": -0.217, "energy_above_hull_meV_per_atom": 21, "cohesive_energy_eV_per_atom": 3.59, "band_gap_eV": 0.0, "states_at_fermi_level_per_eV_per_atom": 0.48, "unenhanced_sommerfeld_coefficient_mJ_per_K2_per_mol_of_atoms": 1.12, "density_g_per_cm3": 6.86, "volume_Å3_per_atom": 15.53, "magnetic_order": "antiferromagnetic", "kind_of_order_is_decided_in_this_method": false, "net_moment_μB_per_formula_unit": 0.0, "dimensions_of_bonding": 3, "is_polar": false, "nearest_neighbours_Å": {"Ti–Zn": 2.77, "Nb–Zn": 2.82}, "neighbours": {"Ti": "8 Zn (4 at 2.77 and 4 at 2.78 Å) and 4 Ti at 2.83 Å [cuboctahedron]", "Nb": "8 Zn at 2.82 Å and 4 Nb at 2.83 Å [cuboctahedron]", "Zn1": "8 Ti at 2.78 Å and 4 Zn at 2.83 Å [cuboctahedron]", "Zn2": "4 Ti at 2.77 Å, 4 Nb at 2.82 Å and 4 Zn at 2.83 Å [cuboctahedron]"}, "shortest_distances_of_other_pairs_Å": {"Ti–Nb": 3.9}, "lowest_mixture_of_other_formulas": [{"formula": "TiZn", "space_group": "P4/mmm", "share_of_atoms": 0.667, "formation_energy_eV_per_atom": -0.263, "structure_is_by_analogy": true}, {"formula": "Nb6Zn7", "space_group": "R-3m", "share_of_atoms": 0.309, "formation_energy_eV_per_atom": -0.204, "structure_is_from": "the Materials Project"}, {"formula": "Nb", "share_of_atoms": 0.024}], "energy_above_that_mixture_meV_per_atom": 21}, "notes_on_the_results": {"notes": ["The magnetic order is undecided, since the lowest states are too close to rank with confidence."]}, "run_times": {"relaxation_and_ground_state": ["The learned potential PET-MAD, first guess at the structure, which DFT may not use (6 atoms): 12 s on 4 vCPUs (AMD EPYC).", "r²SCAN single point, 12 runs: from 8 s (6 atoms, 98 k-points, spin-polarised) to 80 s (12 atoms, 256 k-points, spin-polarised, light settings) on 4 vCPUs (AMD EPYC), summing to 5.4 min.", "r²SCAN single point, 7 runs (spin-polarised): from 10 s (12 atoms, 648 k-points) to 23 s (24 atoms, 128 k-points, light settings) on 16 vCPUs (AMD EPYC), summing to 1.7 min.", "r²SCAN relaxation, 2 runs (spin-polarised): 12 s (6 atoms, 392 k-points, 6 steps) and 20 s (12 atoms, 648 k-points, 5 steps) on 16 vCPUs (AMD EPYC).", "r²SCAN single point (12 atoms, 256 k-points, spin-polarised, light settings): 73 s on 4 vCPUs (AMD EPYC).", "r²SCAN single point with band energies (12 atoms, 648 k-points, bands at 147 k-points, spin-polarised): 20 s on 16 vCPUs (AMD EPYC).", "Together these used 68 vCPU-minutes."]}}